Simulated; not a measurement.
{"formula": "Ti4Ni2Pd3", "space_group": "C2/m", "property": "relaxed structure and formation energy", "method": {"name": "r²SCAN", "program": "dft", "known_error": "On alloys and other crystals with few anions or none in our tests, it missed measured formation enthalpies by 0.05 eV per atom and volumes by 1.5% on average. Its competing phases and elements may have used any of our builds. Put on one zero, their energies agreed within 0.13 meV per atom in nine of ten, but about one magnetic run in fifty ended in another state."}, "notes": ["A learned potential took the relaxation's first steps, and DFT finished it. No distortion of lower symmetry was looked for, except any that an order of spins or orbitals brings, so the crystal may be unstable against one.", "The hull is built from a list of measured and predicted phases of these elements, in the same method. Most of those were relaxed by a learned potential and then loosely by DFT, which in a few left the potential's cell as it was.", "In our tests the cohesive energies of 22 transition metals missed by 0.4 eV per atom on average, and a compound carries its elements' errors in proportion.", "The states at the Fermi level are averaged over about 0.1 eV.", "A label such as Ti1 counts that element's sites, in the structure's order.", "The formation energy is relative to ω-Ti (lower in r²SCAN than its usual form), ferromagnetic fcc Ni and fcc Pd (ferromagnetic in r²SCAN, unlike the real metal; the moments lower that metal by about 10 meV per Pd atom).", "Our list of phases has no other structure of this formula, so none was compared.", "r²SCAN can give a metal moments that are too large, or that the real one lacks, and can choose the wrong order."], "caution": "Some of these results are doubtful; see the notes after them.", "values": {"formation_energy_eV_per_atom": -0.442, "energy_above_hull_meV_per_atom": 81, "cohesive_energy_eV_per_atom": 4.92, "band_gap_eV": 0.0, "states_at_fermi_level_per_eV_per_atom": 0.89, "unenhanced_sommerfeld_coefficient_mJ_per_K2_per_mol_of_atoms": 2.1, "density_g_per_cm3": 8.03, "volume_Å3_per_atom": 14.43, "magnetic_order": "ferromagnetic", "kind_of_order_is_decided_in_this_method": false, "net_moment_μB_per_formula_unit": 2.4, "dimensions_of_bonding": 3, "is_polar": false, "nearest_neighbours_Å": {"Ti–Ni": 2.58, "Ti–Pd": 2.6}, "neighbours": {"Ti1": "3 Ni (2 at 2.58 and 1 at 2.99 Å), 6 Pd (1 at 2.60, 3 at 2.73 and 2 at 2.75 Å) and 3 Ti (2 at 2.85 and 1 at 2.91 Å) [cuboctahedron]", "Ti2": "4 Ni (2 at 2.60, 1 at 2.72 and 1 at 2.80 Å), 4 Pd (1 at 2.67, 2 at 2.69 and 1 at 2.75 Å) and 4 Ti (2 at 2.78 and 2 at 2.85 Å) [cuboctahedron]", "Ni": "7 Ti at 2.58 to 2.99 Å and 5 Pd (2 at 2.72, 2 at 2.79 and 1 at 2.93 Å) [cuboctahedron]", "Pd1": "8 Ti (4 at 2.69, 2 at 2.73 and 2 at 2.75 Å) and 4 Ni at 2.72 Å [cuboctahedron]", "Pd2": "6 Ti at 2.60 to 2.75 Å, 3 Pd (1 at 2.74 and 2 at 2.77 Å) and 3 Ni (2 at 2.79 and 1 at 2.93 Å) [cuboctahedron]"}, "shortest_distances_of_other_pairs_Å": {"Ni–Ni": 3.75}, "lowest_mixture_of_other_formulas": [{"formula": "Ti2Ni2Pd", "space_group": "P4/mbm", "share_of_atoms": 0.556, "formation_energy_eV_per_atom": -0.498, "structure_is_from": "Alexandria"}, {"formula": "Ti2Pd3", "space_group": "Cmcm", "share_of_atoms": 0.278, "formation_energy_eV_per_atom": -0.616, "structure_is_from": "the Materials Project"}, {"formula": "Ti2Pd", "space_group": "I4/mmm", "share_of_atoms": 0.167, "formation_energy_eV_per_atom": -0.453, "structure_is_from": "the Materials Project"}], "energy_above_that_mixture_meV_per_atom": 81}, "structure": {"cell": {"a": 8.591, "b": 3.754, "c": 8.32, "beta": 104.58}, "sites": [["Ti", "4i", 0.0244, 0, 0.333], ["Ti", "4i", 0.3301, 0, 0.114], ["Ni", "4i", 0.3337, 0, 0.7882], ["Pd", "2a", 0, 0, 0], ["Pd", "4i", 0.3367, 0, 0.4365]], "relaxed_in": "r²SCAN", "before_relaxation": {"source": "a calculated one from the Alexandria database", "space_group": "C2/m", "cell": {"a": 8.616, "b": 3.814, "c": 8.352, "beta": 104.6}, "sites": [["Ti", "4i", 0.0226, 0, 0.3324], ["Ti", "4i", 0.3293, 0, 0.1137], ["Ni", "4i", 0.333, 0, 0.7889], ["Pd", "2a", 0, 0, 0], ["Pd", "4i", 0.3368, 0, 0.4373]]}}, "notes_on_the_results": {"notes": ["Another state ties with parallel spins, which are shown by convention.", "The magnetic order is undecided, since the lowest states are too close to rank with confidence."]}, "run_times": {"relaxation_and_ground_state": ["The learned potential PET-OMat, first guess at the structure, which DFT may not use (9 atoms): 10 s on 4 vCPUs (Intel Xeon).", "r²SCAN single point, 7 runs (9 atoms): from 13 s (72 k-points, spin-polarised) to 47 s (240 k-points, spin-polarised, light settings) on 4 vCPUs (AMD EPYC), summing to 3.0 min.", "r²SCAN single point, 22 runs (spin-polarised): from 13 s (9 atoms, 288 k-points, light settings) to 59 s (18 atoms, 405 k-points) on 16 vCPUs, summing to 10 min.", "r²SCAN relaxation, 2 runs (spin-polarised): 24 s (9 atoms, 300 k-points, 6 steps) and 75 s (18 atoms, 405 k-points, 5 steps) on 16 vCPUs (AMD EPYC).", "r²SCAN single point (9 atoms, 240 k-points, spin-polarised, light settings): 2.2 min on 4 vCPUs (AMD EPYC).", "r²SCAN single point, 2 runs (18 atoms, spin-polarised, light settings): 63 s (120 k-points) and 1.8 min (144 k-points) on 16 vCPUs (AMD EPYC).", "r²SCAN single point with band energies (9 atoms, 810 k-points, bands at 432 k-points, spin-polarised): 53 s on 16 vCPUs (AMD EPYC).", "Together these used 4.5 vCPU-hours."]}}